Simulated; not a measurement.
{"formula": "Cr2XeF10", "space_group": "P-1", "property": "surface energy and band edges", "of": {"face": "(1 0 0)", "termination": "F, with XeF at 0.17 Å beneath it as cut"}, "method": {"name": "r²SCAN+U+rVV10 (U = 1 eV on Cr) on a slab, with HSE06 for the band edges that are marked so", "program": "dft", "known_error": "Magnets with a gap are untested, and on ten faces of other crystals ionisation energies were on average 0.8 eV too low in r²SCAN and 0.4 eV off in HSE06, and up to 1.7 and 1.1 too low. No slab in those tests had a U."}, "notes": ["The slab was started in the crystal's magnetic order, and no other was tried at the face.", "Layers, chains or molecules can stay where the learned potential left them, with forces under the limit, so the outer atoms' moves are unsure.", "The moments are sizes, for each element's outermost atoms, however deep those lie. Each is within a sphere whose radius is about 0.4 of its atom's shortest bond, so a change in that bond at the face changes the value by that alone.", "The cut breaks no bond between nearest neighbours.", "In the slab's middle, the orbitals that have a U started from the crystal's own filling. Near its faces they went on from a thinner slab's, which had started from that too. The free atoms were slightly shaken. The outer ions' other fillings weren't searched, and one may lie lower.", "The slab is bare and stoichiometric. A learned potential (PET-OMat) chose its cut and starting positions, from which r²SCAN+U+rVV10 relaxed it, with its middle held. A reconstruction may have been missed.", "The values leave out spin–orbit coupling.", "The remaining notes are on the crystal's structure and ground state.", "In our tests on five chlorides and bromides, the gap in r²SCAN with a U was up to 1.5 eV too narrow. We have tested no fluoride, whose gap may be several eV too narrow.", "r²SCAN+U+rVV10 can choose the wrong magnetic order, or give one to a crystal that really has none."], "caution": "Some of these results are doubtful; see the notes after them.", "structure": {"cell": {"a": 8.357, "b": 9.118, "c": 10.274, "alpha": 77.2, "beta": 81.1, "gamma": 87.84}, "sites": [["Cr", "2i", 0.0856, 0.3406, 0.2085], ["Cr", "2i", 0.1039, 0.7443, 0.0608], ["Cr", "2i", 0.2143, 0.2522, 0.5241], ["Cr", "2i", 0.2899, 0.0802, 0.8749], ["Xe", "2i", 0.2999, 0.8784, 0.4301], ["Xe", "2i", 0.4223, 0.4843, 0.7745], ["F", "2i", 0.0554, 0.6496, 0.926], ["F", "2i", 0.0611, 0.5635, 0.1845], ["F", "2i", 0.0674, 0.1275, 0.5109], ["F", "2i", 0.0895, 0.654, 0.6744], ["F", "2i", 0.0946, 0.3886, 0.5781], ["F", "2i", 0.1066, 0.1494, 0.2291], ["F", "2i", 0.1036, 0.8394, 0.1871], ["F", "2i", 0.1306, 0.2233, 0.9204], ["F", "2i", 0.1291, 0.9287, 0.9263], ["F", "2i", 0.2213, 0.3493, 0.3395], ["F", "2i", 0.2154, 0.1389, 0.7056], ["F", "2i", 0.2541, 0.3927, 0.0827], ["F", "2i", 0.262, 0.6787, 0.4023], ["F", "2i", 0.3068, 0.7059, 0.0277], ["F", "2i", 0.3375, 0.0457, 0.0348], ["F", "2i", 0.3617, 0.0925, 0.4596], ["F", "2i", 0.405, 0.3306, 0.5222], ["F", "2i", 0.4259, 0.9627, 0.806], ["F", "2i", 0.4098, 0.7003, 0.7382], ["F", "2i", 0.4452, 0.2394, 0.8161]], "relaxed_in": "r²SCAN+U+rVV10 (U = 1 eV on Cr)", "starting_structure": "a measured one from the Crystallography Open Database", "slab": {"atoms": 156, "thickness_A": 24.8, "surface_cell": {"a": 9.12, "b": 10.27, "gamma": 77.2}}}, "values": {"surface_energy_J_per_m2": 0.14, "cleavage_energy_meV_per_A2": 17.9, "ionisation_energy_eV": 7.91, "electron_affinity_eV": 7.04, "ionisation_energy_hse06_eV": 9.2, "electron_affinity_hse06_eV": 6.55, "gap_at_face_eV": 0.87, "tensile_surface_stress_averaged_over_directions_N_per_m": 0.1, "outer_atoms_move_out_from_slab_middle_A": {"F": -0.07}, "moment_within_spheres_of_topmost_atoms_μB": {"Cr": 1.57}, "their_moment_within_spheres_in_the_crystal_μB": {"Cr": 1.57}}, "ground_state": {"method": "r²SCAN+U+rVV10", "program": "dft", "energy_above_hull_meV_per_atom": 3, "magnetic_order": "ferrimagnetic", "kind_of_order_is_decided_in_this_method": false}, "notes_on_the_results": {"notes": ["In HSE06 the crystal and the slab may have their open shells in different states, so its band edges are less sure.", "The remaining notes are on the crystal's structure and ground state.", "The magnetic order is undecided, since the lowest states are too close to rank with confidence."]}, "run_times": {"this_property": ["The learned potential PET-OMat, first guess at the structure, which DFT may not use (52 atoms): 23 s on 4 vCPUs (Intel Xeon).", "The learned potential PET-OMat, screening and relaxations of candidate slabs, 6 runs: from 9 s (at most 96 atoms) to 14 min (at most 200 atoms, 15 faces) on 16 vCPUs, summing to 19 min.", "r²SCAN+U+rVV10 relaxation in a fixed cell, 7 runs (spin-polarised): from 4.3 min (104 atoms, 9 k-points, cell with vacuum, 7 steps) to 9.3 min (156 atoms, 9 k-points, cell with vacuum, 6 steps) on 16 vCPUs, summing to 49 min.", "r²SCAN+U+rVV10 relaxation in a fixed cell (156 atoms, 9 k-points, spin-polarised, cell with vacuum, 26 steps): 34 min on 32 vCPUs (Intel Xeon).", "r²SCAN+U+rVV10 single point, 10 runs (spin-polarised): from 41 s (52 atoms, 60 k-points) to 11 min (156 atoms, 16 k-points, cell with vacuum) on 16 vCPUs, summing to 42 min.", "r²SCAN+U+rVV10 single point with band energies, 4 runs (spin-polarised): from 30 s (52 atoms, 12 k-points, bands at 1 k-point) to 16 min (156 atoms, 12 k-points, bands at 14 k-points, cell with vacuum) on 16 vCPUs, summing to 27 min.", "HSE06 single point with band energies (52 atoms, 12 k-points, bands at 2 k-points, spin-polarised): 2.6 min on 32 vCPUs (Intel Xeon).", "HSE06 single point, 2 runs (104 atoms, 4 k-points, spin-polarised, cell with vacuum): 2.0 to 3.4 h each on 32 vCPUs.", "Together these used 229 vCPU-hours.", "These runs were for 3 cuts of its faces together."]}}